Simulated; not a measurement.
{"formula": "K2Ca2Ge2O7", "space_group": "P-31m", "property": "effective masses", "method": {"name": "r²SCAN without spin–orbit coupling or phonons, as the bare bands' conductivity masses, averaged over each edge's carriers at 300 K", "program": "The DFT code and BoltzTraP2 26.3.1", "known_error": "We have no test on bands as narrow as its holes', whose masses depend strongly on the functional, and whose real carriers often hop as small polarons, while in our tests the electrons' masses of 12 semiconductors were 8% off HSE06's."}, "notes": ["A carrier's mass is the harmonic mean over directions.", "The distance to the next band is the least at one k-point, among the states within 0.1 eV of the edge.", "The remaining notes are on the crystal's structure and ground state.", "The gap in r²SCAN is typically 20 to 30% too narrow, by our tests."], "values": {"electron_mass_mₑ": 0.46, "electron_masses_by_direction_mₑ": {"in the ab plane": 0.45, "along c": 0.48}, "electron_density_of_states_mass_mₑ": 0.45, "effective_density_of_conduction_states_at_300_K_per_cm3": 7.6e+18, "conduction_bottom_at": "Γ", "distance_to_the_next_conduction_band_eV": 2.26, "hole_mass_mₑ": 3.9, "hole_masses_by_direction_mₑ": {"in the ab plane": 6.1, "along c": 2.3}, "hole_density_of_states_mass_mₑ": 13, "effective_density_of_valence_states_at_300_K_per_cm3": 1.2e+21, "valence_top_at": "L", "distance_to_the_next_valence_band_eV": 0.0}, "structure": {"cell": {"a": 5.544, "c": 7.075}, "sites": [["K", "2c", "1/3", "2/3", 0], ["Ca", "2d", "1/3", "2/3", 0.5], ["Ge", "2e", 0, 0, 0.2528], ["O", "1a", 0, 0, 0], ["O", "6k", 0.308, 0, 0.3084]], "relaxed_in": "r²SCAN", "starting_structure": "a calculated one, made by putting other elements into a structure from the Materials Project or the Crystallography Open Database and relaxing it with the learned potential PET-OMat"}, "ground_state": {"method": "r²SCAN", "program": "dft", "energy_above_hull_meV_per_atom": 2, "magnetic_order": "none"}, "run_times": {"this_property": ["r²SCAN single point with band energies, 3 runs (13 atoms, 4×4×4 k-mesh): from 5 s (bands at 1 k-point) to 11 s (bands at 18 k-points) on 4 vCPUs, summing to 23 s.", "r²SCAN single point with band energies, 4 runs (13 atoms, 4×4×4 k-mesh): from 6 s (bands at 248 k-points) to 16 s (bands at 320 k-points) on 16 vCPUs, summing to 42 s.", "BoltzTraP2, band interpolation and Boltzmann transport (13 atoms, 8 bands, 530 irreducible k-points): 18 s on 4 vCPUs (AMD EPYC).", "Together these used 14 vCPU-minutes."]}}